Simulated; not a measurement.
{"material": "monolayer α-In₂Se₃ (tetrahedral In down) on TiTe₂", "family": "contacts to monolayer semiconductors", "design": {"channel": "tetra-down-In2Se3", "contact": "TiTe2", "face": null}, "system": "monolayer α-In₂Se₃ (tetrahedral In down) on TiTe₂", "channel": "α-In₂Se₃ (tetrahedral In down)", "contact": "TiTe₂", "contact_structure": "1T", "contact_face": "(0001)", "method": "One unstrained sheet on a slab of the contact, relaxed in r²SCAN+rVV10 by our DFT code, with 0.1 eV of Gaussian smearing, from a structure that the learned potential PET-MAD had chosen and relaxed. The free sheet's HSE06 band edges, with spin–orbit shifts from r²SCAN in VASP, are placed by the electrostatic potential at the sheet's innermost atoms. The values are the cells' weighted mean.", "check_against_measurements": {"summary": "Against published spectra of 18 monolayers on clean conductors (such as those of Bruix et al.), hole barriers were 0.20 eV off (root mean square, and 0.64 at worst), and the change from one channel to another 0.13 eV off, while three monolayer transistors' electron barriers (Xing et al. and Liu et al.) were 0.16 to 0.63 eV under the calculated ones. The change from one contact to another is much less sure: in those spectra it was 0.23 eV off, no better than predicting no change (0.20), and in devices, mostly of thicker flakes that were calculated as one sheet, it was 0.34 eV off against 0.42, a gain that rests on one laboratory's series, with only 5 of 14 large calculated changes measured at half their size or more. One more measured contact gave no result, as its relaxation didn't settle. A later comparison, with one spectrum each of MoSSe, WSSe, PtTe₂, phosphorene, arsenene and PbI₂ (such as that of Sakano et al.), was worse: their hole barriers were 0.38 eV off (0.73 for phosphorene), and a change of channel 0.41 eV, against 0.73 for predicting none. Beyond those, only the dichalcogenides of Mo and W, PtSe₂, InSe and GaSe were compared. The other properties, the metallic compounds and most of the other contacts weren't.", "properties": {"electron barrier": {"bar": "missed, with an error of 0.23 eV in a change of contact in spectra, against 0.20 for predicting no change, though it met the bar in devices and, over all the spectra, for a change of channel", "least_change_taken_as_resolved": "0.45 eV"}, "hole barrier": {"bar": "missed, with an error of 0.23 eV in a change of contact in spectra, against 0.20 for predicting no change, though it met the bar in devices and, over all the spectra, for a change of channel", "least_change_taken_as_resolved": "0.45 eV"}}, "failed": {"a barrier's change between two contacts, against spectra": "an error in a change of 0.23 eV, against a bar of 0.40 and 0.20 for predicting no change, though it beat that against devices"}}, "limits": "This is an ideal, clean and static contact to an undoped sheet, unlike a metal that is evaporated straight onto one. The free sheet's edges are moved rigidly, which leaves out the contact's screening of the gap and the mixing of their states. Barriers read from transistors can be far lower. Only pure Fe, Co and Ni have spin, and no charge density wave is looked for, though a contact's free top layer can relax into one. The sheet can shift one thin slab's work function by up to about 0.3 eV.", "notes": ["its edges are moved with the potential at its middle, so once carriers enter a band that lies on one side, the barriers can be off by about 0.3 eV"], "definitions": "The electron barrier is the sheet's conduction edge less the Fermi level, and the hole barrier the Fermi level less its valence edge. The spacing is between the two facing planes of atoms. The work of separation parts the two without letting either relax.", "free_sheet": {"structure": "α", "lattice_A": [4.028, 4.028], "ionisation_energy_eV": 5.498, "electron_affinity_eV": 3.96}, "values": {"electron_barrier_eV": 0.97, "hole_barrier_eV": 0.567, "work_function_of_slab_underside_eV": 4.994, "vacuum_level_change_on_adding_sheet_eV": 1.302, "rigid_work_of_separation_J_per_m2": 0.232, "spacing_between_outer_planes_A": 3.596}, "cells": [{"contact_thickness": "2 layers", "contact_strains": [0.0348, -0.042], "area_A2": 196.7, "weight": 1, "values": {"electron_barrier_eV": 0.97, "hole_barrier_eV": 0.567, "work_function_of_slab_underside_eV": 4.994, "vacuum_level_change_on_adding_sheet_eV": 1.302, "rigid_work_of_separation_J_per_m2": 0.232, "spacing_between_outer_planes_A": 3.596}, "largest_force_eV_per_A": 0.03, "structure_from_learned_potential": {"cell_A": [[-12.083, -6.976, 0.0], [4.028, -13.953, 0.0], [0.0, 0.0, 34.538]], "symbols": ["Se", "In", "Se", "In", "Se", "Se", "In", "Se", "In", "Se", "Se", "In", "Se", "In", "Se", "Se", "In", "Se", "In", "Se", "Se", "In", "Se", "In", "Se", "Se", "In", "Se", "In", "Se", "Se", "In", "Se", "In", "Se", "Se", "In", "Se", "In", "Se", "Se", "In", "Se", "In", "Se", "Se", "In", "Se", "In", "Se", "Se", "In", "Se", "In", "Se", "Se", "In", "Se", "In", "Se", "Se", "In", "Se", "In", "Se", "Se", "In", "Se", "In", "Se", "Te", "Te", "Te", "Te", "Te", "Te", "Te", "Te", "Te", "Te", "Te", "Te", "Te", "Te", "Te", "Te", "Ti", "Ti", "Ti", "Ti", "Ti", "Ti", "Ti", "Ti", "Ti", "Ti", "Ti", "Ti", "Ti", "Ti", "Ti", "Ti", "Te", "Te", "Te", "Te", "Te", "Te", "Te", "Te", "Te", "Te", "Te", "Te", "Te", "Te", "Te", "Te", "Te", "Te", "Te", "Te", "Te", "Te", "Te", "Te", "Te", "Te", "Te", "Te", "Te", "Te", "Te", "Te", "Ti", "Ti", "Ti", "Ti", "Ti", "Ti", "Ti", "Ti", "Ti", "Ti", "Ti", "Ti", "Ti", "Ti", "Ti", "Ti", "Te", "Te", "Te", "Te", "Te", "Te", "Te", "Te", "Te", "Te", "Te", "Te", "Te", "Te", "Te", "Te"], "positions_A": [[-12.222, -35.843, 20.769], [-12.196, -33.516, 22.003], [-12.192, -33.525, 24.514], [-10.182, -34.693, 26.209], [-12.2, -35.85, 27.516], [-14.194, -32.343, 20.773], [-14.192, -30.028, 22.029], [-14.203, -30.035, 24.538], [-12.197, -31.208, 26.208], [-14.208, -32.376, 27.515], [-16.221, -28.876, 20.821], [-16.25, -26.546, 22.04], [-16.224, -26.55, 24.549], [-14.204, -27.717, 26.233], [-16.216, -28.884, 27.538], [-10.18, -32.362, 20.757], [-10.172, -30.028, 21.983], [-10.184, -30.037, 24.494], [-8.17, -31.205, 26.175], [-10.176, -32.362, 27.505], [-12.196, -28.848, 20.78], [-12.21, -26.53, 22.012], [-12.199, -26.54, 24.523], [-10.176, -27.718, 26.182], [-12.177, -28.88, 27.513], [-14.245, -25.374, 20.797], [-14.247, -23.051, 22.02], [-14.214, -23.059, 24.531], [-12.188, -24.229, 26.217], [-14.201, -25.388, 27.53], [-6.169, -32.4, 20.768], [-6.166, -30.049, 21.965], [-6.154, -30.044, 24.477], [-4.14, -31.205, 26.193], [-6.159, -32.355, 27.503], [-8.17, -28.873, 20.72], [-8.168, -26.56, 21.975], [-8.164, -26.544, 24.487], [-6.153, -27.721, 26.162], [-8.16, -28.881, 27.482], [-10.192, -25.386, 20.761], [-10.203, -23.08, 22.021], [-10.183, -23.06, 24.532], [-8.162, -24.228, 26.209], [-10.17, -25.402, 27.51], [-12.217, -21.919, 20.779], [-12.215, -19.587, 22.006], [-12.2, -19.582, 24.516], [-10.18, -20.739, 26.223], [-12.196, -21.902, 27.523], [-4.15, -28.881, 20.737], [-4.128, -26.56, 21.988], [-4.128, -26.548, 24.5], [-2.128, -27.72, 26.194], [-4.149, -28.878, 27.491], [-6.136, -25.395, 20.76], [-6.151, -23.091, 22.032], [-6.146, -23.062, 24.541], [-4.14, -24.231, 26.222], [-6.154, -25.411, 27.504], [-8.17, -21.935, 20.805], [-8.195, -19.602, 22.028], [-8.17, -19.585, 24.537], [-6.15, -20.738, 26.244], [-8.168, -21.909, 27.532], [-6.188, -18.428, 20.802], [-6.183, -16.084, 22.002], [-6.152, -16.089, 24.513], [-4.136, -17.253, 26.223], [-6.159, -18.403, 27.526], [-8.442, -7.924, 17.134], [-5.66, -5.348, 17.184], [-2.887, -2.689, 17.241], [-0.098, -0.049, 17.182], [-7.447, -11.401, 17.198], [-4.687, -8.823, 17.192], [-1.894, -6.196, 17.244], [0.874, -3.533, 17.209], [-6.39, -14.906, 17.228], [-3.66, -12.295, 17.247], [-0.875, -9.68, 17.256], [1.904, -7.04, 17.249], [-5.371, -18.407, 17.166], [-2.622, -15.797, 17.239], [0.148, -13.148, 17.257], [2.944, -10.532, 17.223], [-6.812, -9.378, 15.446], [-4.013, -6.777, 15.49], [-1.27, -4.138, 15.521], [-10.596, -8.483, 15.444], [-5.795, -12.852, 15.509], [-3.014, -10.254, 15.522], [-0.243, -7.627, 15.545], [-9.593, -11.974, 15.5], [-4.755, -16.334, 15.491], [-2.001, -13.726, 15.545], [0.776, -11.097, 15.534], [-8.544, -15.448, 15.517], [-7.787, -5.883, 15.428], [-5.016, -3.272, 15.51], [1.761, -14.584, 15.516], [-7.534, -18.933, 15.46], [-6.156, -7.322, 13.734], [-3.403, -4.698, 13.782], [-0.677, -2.08, 13.771], [-9.962, -6.426, 13.726], [-5.154, -10.815, 13.769], [-2.381, -8.2, 13.793], [0.347, -5.575, 13.795], [-8.97, -9.94, 13.742], [-4.143, -14.269, 13.793], [-1.383, -11.673, 13.81], [1.376, -9.043, 13.806], [-7.944, -13.405, 13.784], [-3.132, -17.752, 13.755], [-0.39, -15.146, 13.801], [2.366, -12.526, 13.782], [-6.923, -16.868, 13.768], [-8.307, -7.848, 10.452], [-5.538, -5.232, 10.452], [-2.769, -2.616, 10.452], [0.0, 0.0, 10.452], [-7.3, -11.337, 10.452], [-4.531, -8.72, 10.452], [-1.762, -6.104, 10.452], [1.007, -3.488, 10.452], [-6.294, -14.825, 10.452], [-3.524, -12.209, 10.452], [-0.755, -9.593, 10.452], [2.014, -6.976, 10.452], [-5.286, -18.313, 10.452], [-2.517, -15.697, 10.452], [0.252, -13.081, 10.452], [3.021, -10.465, 10.452], [-6.713, -9.302, 8.728], [-3.944, -6.686, 8.728], [-1.175, -4.07, 8.728], [-10.489, -8.43, 8.728], [-5.706, -12.79, 8.728], [-2.937, -10.174, 8.728], [-0.168, -7.558, 8.728], [-9.482, -11.918, 8.728], [-4.699, -16.278, 8.728], [-1.93, -13.662, 8.728], [0.839, -11.046, 8.728], [-8.475, -15.406, 8.728], [-7.72, -5.814, 8.728], [-4.951, -3.198, 8.728], [1.846, -14.534, 8.728], [-7.468, -18.894, 8.728], [-6.126, -7.267, 7.0], [-3.356, -4.651, 7.0], [-0.587, -2.035, 7.0], [-9.902, -6.395, 7.0], [-5.119, -10.755, 7.0], [-2.35, -8.139, 7.0], [0.42, -5.523, 7.0], [-8.895, -9.883, 7.0], [-4.112, -14.244, 7.0], [-1.343, -11.627, 7.0], [1.426, -9.011, 7.0], [-7.888, -13.372, 7.0], [-3.105, -17.732, 7.0], [-0.336, -15.116, 7.0], [2.434, -12.499, 7.0], [-6.881, -16.86, 7.0]]}, "structure_after_dft": {"cell_A": [[-12.083, -6.976, 0.0], [4.028, -13.953, 0.0], [0.0, 0.0, 34.538]], "symbols": ["Se", "In", "Se", "In", "Se", "Se", "In", "Se", "In", "Se", "Se", "In", "Se", "In", "Se", "Se", "In", "Se", "In", "Se", "Se", "In", "Se", "In", "Se", "Se", "In", "Se", "In", "Se", "Se", "In", "Se", "In", "Se", "Se", "In", "Se", "In", "Se", "Se", "In", "Se", "In", "Se", "Se", "In", "Se", "In", "Se", "Se", "In", "Se", "In", "Se", "Se", "In", "Se", "In", "Se", "Se", "In", "Se", "In", "Se", "Se", "In", "Se", "In", "Se", "Te", "Te", "Te", "Te", "Te", "Te", "Te", "Te", "Te", "Te", "Te", "Te", "Te", "Te", "Te", "Te", "Ti", "Ti", "Ti", "Ti", "Ti", "Ti", "Ti", "Ti", "Ti", "Ti", "Ti", "Ti", "Ti", "Ti", "Ti", "Ti", "Te", "Te", "Te", "Te", "Te", "Te", "Te", "Te", "Te", "Te", "Te", "Te", "Te", "Te", "Te", "Te", "Te", "Te", "Te", "Te", "Te", "Te", "Te", "Te", "Te", "Te", "Te", "Te", "Te", "Te", "Te", "Te", "Ti", "Ti", "Ti", "Ti", "Ti", "Ti", "Ti", "Ti", "Ti", "Ti", "Ti", "Ti", "Ti", "Ti", "Ti", "Ti", "Te", "Te", "Te", "Te", "Te", "Te", "Te", "Te", "Te", "Te", "Te", "Te", "Te", "Te", "Te", "Te"], "positions_A": [[-12.21, -35.847, 20.753], [-12.186, -33.522, 21.998], [-12.194, -33.53, 24.506], [-10.184, -34.692, 26.196], [-12.201, -35.846, 27.514], [-14.192, -32.349, 20.762], [-14.19, -30.038, 22.032], [-14.208, -30.036, 24.54], [-12.2, -31.205, 26.194], [-14.206, -32.378, 27.512], [-16.222, -28.873, 20.829], [-16.239, -26.542, 22.056], [-16.225, -26.552, 24.563], [-14.204, -27.713, 26.236], [-16.216, -28.884, 27.546], [-10.177, -32.362, 20.74], [-10.167, -30.034, 21.983], [-10.185, -30.039, 24.492], [-8.173, -31.203, 26.166], [-10.18, -32.361, 27.497], [-12.195, -28.854, 20.777], [-12.201, -26.535, 22.02], [-12.201, -26.542, 24.529], [-10.178, -27.714, 26.18], [-12.178, -28.881, 27.514], [-14.237, -25.377, 20.798], [-14.232, -23.047, 22.021], [-14.213, -23.062, 24.529], [-12.188, -24.223, 26.216], [-14.201, -25.382, 27.537], [-6.164, -32.392, 20.755], [-6.16, -30.044, 21.969], [-6.155, -30.047, 24.479], [-4.143, -31.205, 26.19], [-6.164, -32.353, 27.503], [-8.166, -28.871, 20.719], [-8.165, -26.557, 21.982], [-8.167, -26.545, 24.493], [-6.155, -27.718, 26.161], [-8.163, -28.88, 27.482], [-10.19, -25.384, 20.76], [-10.202, -23.074, 22.025], [-10.184, -23.063, 24.533], [-8.162, -24.225, 26.213], [-10.172, -25.398, 27.515], [-12.21, -21.915, 20.763], [-12.208, -19.584, 22.0], [-12.199, -19.585, 24.508], [-10.181, -20.736, 26.214], [-12.199, -21.895, 27.521], [-4.143, -28.877, 20.735], [-4.126, -26.556, 21.992], [-4.133, -26.549, 24.501], [-2.13, -27.721, 26.184], [-4.15, -28.877, 27.492], [-6.137, -25.386, 20.761], [-6.155, -23.083, 22.046], [-6.149, -23.062, 24.553], [-4.139, -24.23, 26.221], [-6.153, -25.41, 27.51], [-8.17, -21.926, 20.804], [-8.193, -19.59, 22.032], [-8.168, -19.587, 24.54], [-6.15, -20.736, 26.25], [-8.173, -21.904, 27.537], [-6.178, -18.424, 20.805], [-6.169, -16.076, 22.005], [-6.152, -16.092, 24.514], [-4.137, -17.25, 26.224], [-6.162, -18.399, 27.533], [-8.444, -7.936, 17.116], [-5.663, -5.345, 17.153], [-2.89, -2.704, 17.192], [-0.11, -0.066, 17.153], [-7.452, -11.42, 17.157], [-4.682, -8.825, 17.153], [-1.895, -6.2, 17.185], [0.869, -3.56, 17.159], [-6.407, -14.913, 17.181], [-3.662, -12.304, 17.198], [-0.88, -9.678, 17.198], [1.891, -7.05, 17.184], [-5.387, -18.406, 17.141], [-2.628, -15.8, 17.197], [0.14, -13.158, 17.208], [2.926, -10.533, 17.178], [-6.82, -9.38, 15.427], [-4.037, -6.769, 15.449], [-1.28, -4.136, 15.462], [-10.6, -8.486, 15.427], [-5.799, -12.856, 15.468], [-3.028, -10.254, 15.477], [-0.265, -7.621, 15.473], [-9.594, -11.978, 15.444], [-4.774, -16.334, 15.459], [-2.01, -13.73, 15.498], [0.755, -11.099, 15.488], [-8.564, -15.452, 15.46], [-7.807, -5.882, 15.418], [-5.035, -3.27, 15.47], [1.752, -14.59, 15.478], [-7.553, -18.936, 15.442], [-6.177, -7.324, 13.729], [-3.418, -4.703, 13.756], [-0.673, -2.08, 13.752], [-9.968, -6.433, 13.728], [-5.17, -10.817, 13.753], [-2.403, -8.204, 13.764], [0.341, -5.577, 13.756], [-8.973, -9.936, 13.729], [-4.154, -14.283, 13.77], [-1.393, -11.682, 13.784], [1.366, -9.058, 13.771], [-7.948, -13.415, 13.753], [-3.148, -17.766, 13.746], [-0.395, -15.157, 13.777], [2.365, -12.538, 13.767], [-6.93, -16.888, 13.751], [-8.307, -7.848, 10.467], [-5.538, -5.232, 10.467], [-2.769, -2.616, 10.467], [0.0, 0.0, 10.467], [-7.3, -11.337, 10.467], [-4.531, -8.72, 10.467], [-1.762, -6.104, 10.467], [1.007, -3.488, 10.467], [-6.294, -14.825, 10.467], [-3.524, -12.209, 10.467], [-0.755, -9.593, 10.467], [2.014, -6.976, 10.467], [-5.286, -18.313, 10.467], [-2.517, -15.697, 10.467], [0.252, -13.081, 10.467], [3.021, -10.465, 10.467], [-6.713, -9.302, 8.763], [-3.944, -6.686, 8.763], [-1.175, -4.07, 8.763], [-10.489, -8.43, 8.763], [-5.706, -12.79, 8.763], [-2.937, -10.174, 8.763], [-0.168, -7.558, 8.763], [-9.482, -11.918, 8.763], [-4.699, -16.278, 8.763], [-1.93, -13.662, 8.763], [0.839, -11.046, 8.763], [-8.475, -15.406, 8.763], [-7.72, -5.814, 8.763], [-4.951, -3.198, 8.763], [1.846, -14.534, 8.763], [-7.468, -18.894, 8.763], [-6.126, -7.267, 7.042], [-3.356, -4.651, 7.042], [-0.587, -2.035, 7.042], [-9.902, -6.395, 7.042], [-5.119, -10.755, 7.042], [-2.35, -8.139, 7.042], [0.42, -5.523, 7.042], [-8.895, -9.883, 7.042], [-4.112, -14.244, 7.042], [-1.343, -11.627, 7.042], [1.426, -9.011, 7.042], [-7.888, -13.372, 7.042], [-3.105, -17.732, 7.042], [-0.336, -15.116, 7.042], [2.434, -12.499, 7.042], [-6.881, -16.86, 7.042]]}}], "notes_on_the_results": {"notes": ["the sheet is polar, so its ionisation energy and affinity are those of the side that faces the contact; on the free sheet's far side the vacuum level differs from that side's by +1.36 eV, in r²SCAN"]}, "run_times": ["starting structure from the learned potential PET-MAD (166 atoms): 47 s on 16 vCPUs (AMD EPYC).", "r²SCAN+rVV10 relaxation in our DFT code (166 atoms): 1,097 s on 60 vCPUs (AMD EPYC).", "r²SCAN+rVV10 single point in our DFT code (166 atoms): 342 s on 60 vCPUs (Intel Xeon).", "r²SCAN+rVV10 single points on the whole and its two parts in our DFT code (166 atoms): 489 s on 60 vCPUs (AMD EPYC)."]}